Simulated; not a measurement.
{"formula": "Fe3Al2Si4", "space_group": "Cmcm", "property": "a calculation that gave no result", "of": {"calculation": "a search for hops in a learned potential", "settings": {"ion": "Si", "by": "interstitial"}}, "method": {"name": "a search for hops in a learned potential, for the crystal as relaxed in r²SCAN", "program": "UPET 0.3.1, and the DFT code"}, "notes": ["The remaining notes are on the crystal's structure and ground state.", "r²SCAN puts the magnetic metals Cr, Fe and Co too low in energy beside many of their compounds, so one that has been made can seem unstable, most of all where that element is among its competing phases."], "structure": {"cell": {"a": 3.626, "b": 12.121, "c": 9.977}, "sites": [["Fe", "4c", 0, 0.1471, 0.25], ["Fe", "8f", 0, 0.35, 0.1258], ["Al", "8f", 0, 0.4425, 0.6097], ["Si", "4c", 0, 0.7585, 0.25], ["Si", "4c", 0, 0.9539, 0.25], ["Si", "8f", 0, 0.1809, 0.0134]], "relaxed_in": "r²SCAN", "starting_structure": "a measured one from the Crystallography Open Database"}, "ground_state": {"method": "r²SCAN", "program": "dft", "energy_above_hull_meV_per_atom": 26, "magnetic_order": "none"}, "notes_on_the_results": {"notes": ["No barrier is given for interstitial Si, since the search in the learned potential failed to reach the saddle of a hop that may decide the barrier, and a second search, in PET-OMat, gave no sound path either. So DFT had no sound path to calculate. The search ran in the learned potential PET-MAD, in a supercell of 54 atoms that repeats every 8.1 Å, with the crystal's lattice held. The interstitial and its saddles were then relaxed again in a cell of 324 atoms (15.7 Å), whose energies are given. The interstitial can rest in several forms. Form A is a pair of Si atoms 2.31 Å apart that share one Si2 site. Form B, which is 0.45 eV higher, is a pair of Si atoms 3.55 Å apart that share one Si2 site (1 atom of Al has moved 2.1 Å). Energies are counted from the interstitial's lowest form. The interstitial's lowest hops are one from form B to form B, in which 3 atoms move, but not in step, by 4.07, 1.17 and 1.17 Å, with its saddle at 1.24 eV; one from form A to form B, in which 3 atoms move, but not in step, by 2.86, 1.17 and 1.16 Å, at 1.24 eV; one from form B to form B, in which 3 atoms move, but not in step, by 2.59, 1.17 and 1.17 Å, at 1.24 eV; one from form A to form B, in which 3 atoms move, but not in step, by 2.01, 1.17 and 1.16 Å, at 1.24 eV; one from form A to form A, in which 3 atoms move together, by 2.82, 1.16 and 1.16 Å, at 1.24 eV. Of 40 candidate hops, 14 were followed to a saddle. As the potential relaxes them, without DFT, the hops that it followed to a saddle cross the crystal along c at 1.24 eV, which is at best an upper limit. That figure doesn't count as a value. Halfway along, and roughly relaxed by the potential in the smaller cell, 2 hops whose saddles weren't reached lie at 0.26 eV (though its saddle is probably over 0.51) and 0.54 eV. The search broke down there, so that is no result. Their bands had their highest images at 21.80 eV and 30.82 eV when given up, which is no result either. The search was then repeated with PET-OMat as the potential. As the potential relaxes them, without DFT, the hops that it followed to a saddle cross the crystal along c at 0.83 eV, which is at best an upper limit. That figure doesn't count as a value. Halfway along, and roughly relaxed by the potential in the smaller cell, one hop whose saddle wasn't reached lies at 0.07 eV. The search broke down there, so that is no result. Its band had its highest image at 28.43 eV when given up, which is no result either. Every barrier, place, length and energy here, but the perfect crystal's, comes from structures that the learned potential relaxed and DFT didn't. Fixed settings of the search for hops, unless a run says otherwise: BFGS relaxes the defect's forms to 0.015 eV/Å or for 150 steps, whichever comes first. Each hop is first relaxed halfway along, in up to 5 of the roomiest ways past the atoms in between. Only hops that may bear on a barrier, and a few more, get a band, by one of those ways. Another way gets one only if its middle lies below that band's top, so a lower way can be missed. A band starts with 5 to 9 images between its ends, and has springs of 1 eV/Å² and the improved tangent. FIRE moves it to 0.3 eV/Å or for 25 steps, and then, with its top image climbing and looser limits for the others, to 0.04 eV/Å or for 80 steps. A band that passes a resting place is split there. A top image that hasn't settled is then moved on its own, by BFGS. A hop is given up if its ends relax to other places, if over 0.12 eV/Å is left on its top image, or if an atom jumps over 2.2 Å between images. In a larger cell BFGS relaxes each form and saddle to 0.01 eV/Å or for 110 steps, with a saddle kept from moving along its band. Any band still running 120 minutes into the search is stopped, and so is any relaxation at 180 minutes. Within one search, any second potential only recalculates the energies, with no atom moved, and its figures aren't given here."]}, "run_times": {"this_calculation": ["The learned potential PET-MAD, relaxations and nudged elastic bands for an interstitial's hops, then single points of the smaller cell in PET-OMat (55 atoms, at least 14 paths, minima and saddles relaxed again with 325 atoms): 1.8 h on 16 vCPUs (AMD EPYC).", "The learned potential PET-OMat, relaxations and nudged elastic bands for an interstitial's hops, then single points of the smaller cell in PET-MAD (55 atoms, at least 7 paths, minima and saddles relaxed again with 325 atoms): 25 min on 16 vCPUs (Intel Xeon).", "Together these used 35 vCPU-hours."]}}